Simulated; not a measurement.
{"formula": "SrAgSn2", "space_group": "Cmcm", "property": "plasma frequency and Fermi velocity", "method": {"name": "r²SCAN", "program": "The DFT code and BoltzTraP2 26.3.1", "known_error": "In our tests on 28 metals, its plasma frequencies missed the measured ones by 13% in the median and were mostly too high, most of all in the magnets Fe and FeSn, at 1.7 and 2.6 times the measured."}, "notes": ["BoltzTraP2 interpolated the bands from 430 irreducible k-points. The sums over the Fermi surface are at 300 K, without spin–orbit coupling. The plasma frequency is Drude's, unscreened. All electrons are taken to have one mean free path λ, which isn't calculated. Correlations that make electrons heavier are left out."], "caution": "The crystal's structure or ground state is in some doubt; see the notes after the results.", "values": {"plasma_frequency_eV": 4.08, "rms_fermi_velocity_1e5_m_per_s": 6.62, "resistivity_times_mean_free_path_1e-16_ohm_m2": 21.1, "lowest_plasma_frequency_eV": 3.38, "highest_plasma_frequency_eV": 4.53, "resistivity_times_mean_free_path_along_best_axis_1e-16_ohm_m2": 17.0, "resistivity_times_mean_free_path_along_worst_axis_1e-16_ohm_m2": 28.2}, "structure": {"cell": {"a": 4.8, "b": 11.925, "c": 7.506}, "sites": [["Sr", "4c", 0, 0.0858, 0.25], ["Ag", "4c", 0, 0.8058, 0.25], ["Sn", "8f", 0, 0.3742, 0.0516]], "relaxed_in": "r²SCAN", "starting_structure": "a calculated one from the Alexandria database"}, "ground_state": {"method": "r²SCAN", "program": "dft", "energy_above_hull_meV_per_atom": 65, "magnetic_order": "none"}, "notes_on_the_results": {"notes": ["The plasma frequency is 4.53 eV along c, 4.24 along b and 3.38 along a, with a root mean square of 4.08. On their own k-mesh, these sums have 0.39 states per eV and atom at the Fermi level.", "The resistivity times λ is 17.0 × 10⁻¹⁶ Ω m² along c, 21.1 along b and 28.2 along a, with a harmonic mean of 21.1.", "The remaining notes are on the crystal's structure and ground state.", "Another structure of this formula, one built by analogy with a form of SrCuSn₂, in space group Cmcm too but with its atoms arranged differently, lies 60 meV per atom below the crystal."]}, "run_times": {"this_property": ["r²SCAN single point with band energies (8 atoms, 240 k-points, bands at 70 k-points): 22 s on 4 vCPUs (Intel Xeon).", "r²SCAN single point with band energies, 4 runs (8 atoms, 240 k-points): from 11 s to 13 s (both of those: bands at 320 k-points) on 16 vCPUs (AMD EPYC), summing to 48 s.", "BoltzTraP2, band interpolation and Boltzmann transport, 3 runs (8 atoms, 7 bands): from 6 s (70 irreducible k-points) to 7 s (172 irreducible k-points) on 4 vCPUs (AMD EPYC), summing to 19 s.", "Together these used 16 vCPU-minutes."]}}